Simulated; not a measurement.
{"formula": "SrRuAl4", "space_group": "Pmma", "property": "Bader charges", "method": {"name": "r²SCAN, with Bader's analysis of the density", "program": "our DFT code", "known_error": "In our tests on over 100 crystals, our DFT code's and VASP's mean charges of an element differed by 0.01 e in the median, and by about 0.3 e at most, in perchlorates, where our DFT code's match a calculation with all the electrons."}, "notes": ["Sites are numbered by element in the order of the structure's list, and are given only where an element's atoms differ by 0.05 e or more.", "A Bader charge is not an oxidation state: in a salt it's usually smaller, and in an alloy it also counts how the atoms share the space.", "Our own script averages the atoms' charges, and gives any maximum of the density on a bond between two like atoms of a non-metal or metalloid to those atoms.", "Electrons between the atoms, as in an electride, count as an atom's unless the density has a maximum there."], "structure": {"cell": {"a": 7.872, "b": 4.143, "c": 7.405}, "sites": [["Sr", "2e", 0.25, 0, 0.3896], ["Ru", "2e", 0.25, 0, 0.821], ["Al", "2a", 0, 0, 0], ["Al", "2f", 0.25, 0.5, 0.0483], ["Al", "4j", 0.0726, 0.5, 0.7287]], "relaxed_in": "r²SCAN", "starting_structure": "a calculated one from the Alexandria database"}, "values": {"mean_charges_e": {"Sr": 1.31, "Ru": -4.72, "Al": 0.85}, "charges_of_unlike_sites_e": {"Al1": 1.58, "Al2": 0.59, "Al3": 0.63}, "mean_basin_volumes_Å3": {"Sr": 19.7, "Ru": 39.1, "Al": 15.5}}, "ground_state": {"method": "r²SCAN", "program": "our DFT code", "energy_above_hull_meV_per_atom": 86, "magnetic_order": "none"}, "run_times": {"this_property": ["Our DFT code, r²SCAN single point with Bader charges (12 atoms, 360 k-points): 33 s on 4 vCPUs (AMD EPYC)."]}}